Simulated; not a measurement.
{"formula": "Ta3N5", "space_group": "Cmcm", "property": "point defect", "of": {"defect": "Cl on N's site", "site": ["N", "8f", 0, 0.047, 0.1188]}, "method": {"name": "r²SCAN supercell at one k-point, searched from several starting structures in PBEsol, corrected for its size, and set against HSE06's band edges, with the energies of the states that are stable or nearly so from a larger supercell of 160 atoms", "program": "VASP 6.6.1, with our DFT code for the band edges and the permittivity, and pydefect 0.10.1 for the correction", "known_error": "This sort of defect wasn't checked systematically, but donors' levels deeper than 0.1 eV were 0.4 eV from measured ones on average, and anion vacancies' 0.6 eV; formation energies were 0.5 eV off for Schottky and Frenkel pairs, nearly all in halides, and a like calculation of neutral oxygen vacancies was 0.8 eV off; those tests had no larger supercell."}, "notes": ["Only the nearest neighbours are listed, so longer bonds may be left out. An element's sites are numbered in the order in which the structure lists them.", "The remaining notes are on the crystal's structure and ground state.", "The gap in r²SCAN is typically 20 to 30% too narrow, by our tests."], "caution": "Some of these results are doubtful; see the notes after them.", "structure": {"cell": {"a": 3.873, "b": 10.26, "c": 10.296}, "sites": [["Ta", "4c", 0, 0.1968, 0.25], ["Ta", "8f", 0, 0.1334, 0.56], ["N", "4c", 0, 0.7631, 0.25], ["N", "8f", 0, 0.047, 0.1188], ["N", "8f", 0, 0.3079, 0.0741]], "relaxed_in": "r²SCAN", "starting_structure": "a measured one from the Crystallography Open Database"}, "values": {"host_band_gap_eV": 2.24, "stable_charges": [2, 1, 0], "further_charges_may_be_stable": true, "transition_levels": [{"charges": "+2/+1", "above_valence_band_eV": 2.22, "below_conduction_band_eV": 0.01, "kind": "shallow donor"}, {"charges": "+1/0", "above_valence_band_eV": 2.23, "below_conduction_band_eV": 0.0, "kind": "shallow donor"}], "formation_energy_with_fermi_level_at_valence_band_top_eV": {"+2": -1.95, "+1": 0.27, "0": 2.5}, "formation_energy_with_fermi_level_in_mid_gap_eV": 0.29, "growth_for_these_energies": {"chemical_potentials_from_elements_at_0_K_eV": {"Cl": -1.58, "N": -1.02}, "in_equilibrium_with": ["solid TaCl₅ from the Materials Project", "solid TaN from the Materials Project"]}}, "ground_state": {"method": "r²SCAN", "program": "our DFT code", "energy_above_hull_meV_per_atom": 0, "magnetic_order": "none"}, "notes_on_the_results": {"notes": ["Charges from +2 to 0 were calculated, in a supercell of 80 atoms whose images lie 10.3 Å apart. There, at one mean-value k-point, away from Γ, VASP relaxed 38 defect structures with PBEsol, and then, with r²SCAN, the best at each charge that the defect held. A relaxation stops, often at its first step in the second functional, once it is predicted to gain under 4 meV more in the first or 8 meV in the second, and that gain is counted. One that runs out of steps may have up to 50 meV left. The size correction (after Kumagai and Oba) uses a static permittivity of 33 to 56 by axis. Each of three sites of N had its own search through the charges. The numbers here are for the site N2, on which the defect costs least in r²SCAN, to within 0.05 eV, at a charge of +2.", "Aligned by the mean electrostatic potential, HSE06's valence-band top lies 0.43 eV below r²SCAN's, and its conduction-band bottom 0.22 eV above r²SCAN's, whose gap is 1.58 eV with the supercell's settings. These values leave out spin–orbit coupling, which hardly changes the ground state's gap. Unless it is said below, a deep level stays put while those edges move, so its depth changes by that edge's shift.", "With r²SCAN, VASP also relaxed the states that are stable or nearly so in a larger supercell, of 160 atoms whose images lie 12.9 Å apart, and corrected them likewise. That changed their energies by −0.07 eV at +2. The results include those changes, while the structures and any other state's energy are the first cell's. Counting from the valence-band top, the first cell alone gave (+2/+1) shallow, about 0.014 eV from the conduction-band bottom by a hydrogen-like model; (+1/0) shallow, under 0.01 eV from the conduction-band bottom by a hydrogen-like model.", "The level (+2/+1) is shallow: no deeper state of its electron was found by a search that began in PBEsol, and a hydrogen-like model with a calculated band mass of 0.46 free-electron masses binds it by roughly 0.014 eV. The level (+1/0) is shallow: no deeper state of its electron was found by a search that began in PBEsol, and a hydrogen-like model with a calculated band mass of 0.46 free-electron masses binds it by under 0.01 eV.", "At a charge of +2, it has 3 Ta at 2.45 to 2.62 Å and 6 N at 2.73 to 2.95 Å, where N had 3 Ta at 1.95 to 2.05 Å and 4 N at 2.63 to 3.15 Å, and lies 0.9 Å off the site.", "By these energies the crystal can't form from N₂ at 1000 K and 1 bar (−1.03 eV for N), so the growth that needs the least of that gas is taken, whether or not it is the best.", "No run was made at a negative charge, since the search stops where PBEsol shows no level of the defect's own for more electrons, so such a state isn't ruled out.", "The levels on the other sites are only for information, and are from r²SCAN's energies in the first supercell, counted from HSE06's valence-band top. On N3 it costs 0.93 eV more in mid-gap, and has (+2/0) at 1.90 eV. On N1 it costs 1.11 eV more in mid-gap, and has (+2/+1) shallow, about 0.014 eV from the conduction-band bottom by a hydrogen-like model; (+1/0) shallow, under 0.01 eV from the conduction-band bottom by a hydrogen-like model.", "With the Fermi level less than 0.98 eV above the valence-band top its energy is below zero, so it would form until it had pushed the Fermi level back. The supercell's shape and volume were held, and the strain around this Cl reaches its images, so the formation energies may be too high or too low.", "The functionals r²SCAN, HSE06 and DD-RSH-CAM agree that this defect can turn positive (a donor level), and that it is stable at a charge of +2, +1 and 0. A level counts here however deep it is, and needn't dope the crystal. Further charges may be stable in each. Of the levels that can be compared, (+2/+1) differs most: r²SCAN, HSE06 and DD-RSH-CAM make it shallow by the same hydrogen-like model, and differ by 1% of the gap. These results aren't independent: each hybrid starts from r²SCAN's structures and spins and tries no other charge, and r²SCAN takes HSE06's band edges."]}, "run_times": {"this_property": ["Our DFT code, r²SCAN single point (16 atoms, 48 k-points): 7 s on 4 vCPUs (AMD EPYC).", "Our DFT code, HSE06 single point with band energies (16 atoms, 81 k-points, bands at 10 k-points): 2.4 min on 16 vCPUs (AMD EPYC).", "Our DFT code, r²SCAN single point with band energies (16 atoms, 96 k-points, bands at 4 k-points): 10 s on 4 vCPUs (AMD EPYC).", "Our DFT code, r²SCAN DFPT Γ-point phonons, permittivity and Born charges with their ground state (16 atoms, 80 k-points, further k-points of its own for the field's response): 58 s on 16 vCPUs (Intel Xeon).", "pydefect, finite-size charge corrections, 27 runs: 2 to 3 s each on 4 vCPUs, summing to 60 s.", "Its runs, timed or not, include those on the perfect crystal, and any on an element, but not those behind its hull of competing phases."]}}